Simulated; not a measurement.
{"formula": "KB5O7(OH)2", "space_group": "P2_1/c", "property": "electric field gradients and quadrupole couplings", "method": {"name": "r²SCAN", "program": "dft", "known_error": "In our tests on 74 crystals, 83 quadrupole couplings of various elements lay typically 10% from the measured ones, and within 25% four times in five, though small ones can be far off."}, "notes": ["The gradients are for atoms at rest. Vzz is the tensor's principal value of largest size. A coupling is the size of eQVzz/h, for the isotope's tabulated quadrupole moment Q (Stone, IAEA, INDC(NDS)-0833, 2021). A site's number counts its element's sites in the structure's order.", "Our tests had no ²H. Where water or a CH₃, NH₃ or NH₄ group turns, a measured coupling is an average, and can be far smaller.", "The remaining notes are on the crystal's structure and ground state.", "The gap in r²SCAN is typically 20 to 30% too narrow, by our tests."], "caution": "Some of these results are doubtful; see the notes after them.", "values": {"sites": {"K": {"Vzz_1e21_V_per_m2": -1.69, "asymmetry": 0.99, "isotope": "39K", "quadrupole_coupling_size_MHz": 2.47, "highest_NQR_line_MHz": 1.42}, "H1": {"Vzz_1e21_V_per_m2": 3.59, "asymmetry": 0.05, "isotope": "2H", "quadrupole_coupling_size_MHz": 0.248, "highest_NQR_line_MHz": 0.189}, "H2": {"Vzz_1e21_V_per_m2": 3.93, "asymmetry": 0.08, "isotope": "2H", "quadrupole_coupling_size_MHz": 0.272, "highest_NQR_line_MHz": 0.209}, "B1": {"Vzz_1e21_V_per_m2": 2.57, "asymmetry": 0.17, "Vzz_axis": "at 89° to its shortest bond (to O)", "isotope": "11B", "quadrupole_coupling_size_MHz": 2.52, "highest_NQR_line_MHz": 1.27}, "B2": {"Vzz_1e21_V_per_m2": 2.54, "asymmetry": 0.18, "Vzz_axis": "at 90° to its shortest bond (to O)", "isotope": "11B", "quadrupole_coupling_size_MHz": 2.5, "highest_NQR_line_MHz": 1.25}, "B3": {"Vzz_1e21_V_per_m2": -0.3, "asymmetry": 0.27, "Vzz_axis": "at 44° to its shortest bond (to O)", "isotope": "11B", "quadrupole_coupling_size_MHz": 0.291, "highest_NQR_line_MHz": 0.147}, "B4": {"Vzz_1e21_V_per_m2": 2.52, "asymmetry": 0.27, "Vzz_axis": "at 89° to its shortest bond (to O)", "isotope": "11B", "quadrupole_coupling_size_MHz": 2.47, "highest_NQR_line_MHz": 1.25}, "B5": {"Vzz_1e21_V_per_m2": 2.55, "asymmetry": 0.17, "Vzz_axis": "at 88° to its shortest bond (to O)", "isotope": "11B", "quadrupole_coupling_size_MHz": 2.51, "highest_NQR_line_MHz": 1.26}, "O1": {"Vzz_1e21_V_per_m2": 8.25, "asymmetry": 0.28, "isotope": "17O", "quadrupole_coupling_size_MHz": 5.11, "highest_NQR_line_MHz": 1.51}, "O2": {"Vzz_1e21_V_per_m2": 7.65, "asymmetry": 0.36, "isotope": "17O", "quadrupole_coupling_size_MHz": 4.73, "highest_NQR_line_MHz": 1.39}, "O3": {"Vzz_1e21_V_per_m2": 10.9, "asymmetry": 0.24, "isotope": "17O", "quadrupole_coupling_size_MHz": 6.73, "highest_NQR_line_MHz": 2.0}, "O4": {"Vzz_1e21_V_per_m2": 8.46, "asymmetry": 0.22, "isotope": "17O", "quadrupole_coupling_size_MHz": 5.24, "highest_NQR_line_MHz": 1.56}, "O5": {"Vzz_1e21_V_per_m2": 9.04, "asymmetry": 0.46, "isotope": "17O", "quadrupole_coupling_size_MHz": 5.6, "highest_NQR_line_MHz": 1.62}, "O6": {"Vzz_1e21_V_per_m2": 8.23, "asymmetry": 0.21, "isotope": "17O", "quadrupole_coupling_size_MHz": 5.1, "highest_NQR_line_MHz": 1.52}, "O7": {"Vzz_1e21_V_per_m2": 11.7, "asymmetry": 0.41, "isotope": "17O", "quadrupole_coupling_size_MHz": 7.22, "highest_NQR_line_MHz": 2.1}, "O8": {"Vzz_1e21_V_per_m2": 8.07, "asymmetry": 0.19, "isotope": "17O", "quadrupole_coupling_size_MHz": 5.0, "highest_NQR_line_MHz": 1.49}, "O9": {"Vzz_1e21_V_per_m2": 7.75, "asymmetry": 0.27, "isotope": "17O", "quadrupole_coupling_size_MHz": 4.79, "highest_NQR_line_MHz": 1.42}}}, "structure": {"cell": {"a": 7.676, "b": 9.05, "c": 12.277, "beta": 119.14}, "sites": [["K", "4e", 0.1517, 0.0761, 0.2654], ["H", "4e", 0.1929, 0.0895, 0.027], ["H", "4e", 0.4492, 0.5778, 0.6444], ["B", "4e", 0.0191, 0.7482, 0.536], ["B", "4e", 0.2587, 0.5634, 0.0751], ["B", "4e", 0.2785, 0.7028, 0.2533], ["B", "4e", 0.38, 0.6491, 0.4727], ["B", "4e", 0.4545, 0.1577, 0.5719], ["O", "4e", 0.0869, 0.7324, 0.6601], ["O", "4e", 0.0989, 0.6467, 0.9906], ["O", "4e", 0.1324, 0.1665, 0.0532], ["O", "4e", 0.2505, 0.6311, 0.3505], ["O", "4e", 0.3154, 0.0466, 0.5208], ["O", "4e", 0.3516, 0.5912, 0.198], ["O", "4e", 0.3572, 0.5623, 0.5565], ["O", "4e", 0.4242, 0.6748, 0.805], ["O", "4e", 0.4685, 0.2467, 0.4842]], "relaxed_in": "r²SCAN", "starting_structure": "a measured one from the Crystallography Open Database"}, "ground_state": {"method": "r²SCAN", "program": "dft", "energy_above_hull_meV_per_atom": 0, "magnetic_order": "none"}, "notes_on_the_results": {"notes": ["By Löwdin's projections, B1's p orbital along the axis of Vzz holds 0.52 electrons, and the two across it 0.61 each on average; B2's p orbital along the axis of Vzz holds 0.51 electrons, and the two across it 0.61 each on average; B5's p orbital along the axis of Vzz holds 0.51 electrons, and the two across it 0.61 each on average. These counts move charge from anions to cations, so they compare only between sites with like neighbours, and to about 0.03 electron. In our tests an imbalance of under 0.2 electron followed the gradient poorly.", "Where the asymmetry is near 1, Vzz's sign and axis say little."]}, "run_times": {"this_property": ["r²SCAN single point with electric field gradients (68 atoms, 60 k-points): 28 s on 16 vCPUs (AMD EPYC).", "r²SCAN single point (68 atoms, 60 k-points): 45 s on 16 vCPUs (AMD EPYC).", "Together these used 19 vCPU-minutes."]}}